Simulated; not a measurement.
{"series": "Steps on Ni(111)", "what_changes": "the step's direction", "about": "These values are gathered from the members' own records, and the series may have further members that aren't given here. A pair of members is compared in the methods that have both. The methods disagree on it if two put it in opposite orders, each by more than any stated margin, and it's otherwise too close to tell if one is within that margin. Signs are counted likewise. A percentage is null where the mean size is within the margin. Agreement between methods doesn't show that they're right.", "quantities": [{"quantity": "the step's energy with the widest terraces calculated, in meV/Å", "methods_and_checks": ["Single points in VASP on PBEsol's structures, each stretched to the method's own bulk lattice, at 0 K and with no reconstruction. The slabs are about 18 Å thick, with 0.3 eV of smearing. The method missed our check against eight measured ratios of step energies, with a median error of 14% in r²SCAN+rVV10."], "members": [{"member": "the A step (close-packed, with a square microfacet)", "r²SCAN+rVV10": 191.9, "PBEsol": 180.9, "RPBE": 142.7, "LDA": 192.7}, {"member": "the B step (close-packed, with a triangular microfacet)", "r²SCAN+rVV10": 169.9, "PBEsol": 169.7, "RPBE": 130.5, "LDA": 182.8}, {"member": "the open step along [11-2]", "r²SCAN+rVV10": 208.7, "PBEsol": 201.5, "RPBE": 157.7, "LDA": 215.7}], "agreement": {"margin": 3.0, "all methods": {"on_each_member's_sign": {"agree": 3, "disagree": 0}, "on_each_pair's_order": {"agree": 3, "disagree": 0}}, "PBEsol against r²SCAN+rVV10": {"on_each_member's_sign": {"agree": 3, "disagree": 0}, "on_each_pair's_order": {"agree": 3, "disagree": 0}, "mean_difference": -6.13, "mean_absolute_difference_as_percent_of_the_mean_size": 3.2, "mean_absolute_difference_in_changes_between_members_as_percent_of_their_mean_size": 27.8}, "RPBE against r²SCAN+rVV10": {"on_each_member's_sign": {"agree": 3, "disagree": 0}, "on_each_pair's_order": {"agree": 3, "disagree": 0}, "mean_difference": -46.5, "mean_absolute_difference_as_percent_of_the_mean_size": 24.5, "mean_absolute_difference_in_changes_between_members_as_percent_of_their_mean_size": 29.9}, "LDA against r²SCAN+rVV10": {"on_each_member's_sign": {"agree": 3, "disagree": 0}, "on_each_pair's_order": {"agree": 3, "disagree": 0}, "mean_difference": 6.9, "mean_absolute_difference_as_percent_of_the_mean_size": 3.6, "mean_absolute_difference_in_changes_between_members_as_percent_of_their_mean_size": 31.2}}}]}